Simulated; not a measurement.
{"formula": "Y3Rh2Ir", "space_group": "P4/mmm", "property": "Bader charges", "method": {"name": "r²SCAN, with Bader's analysis of the density", "program": "our DFT code", "known_error": "In our tests on over 100 crystals, our DFT code's and VASP's mean charges of an element differed by 0.01 e in the median, and by about 0.3 e at most, in perchlorates, where our DFT code's match a calculation with all the electrons."}, "notes": ["A Bader charge is not an oxidation state: in a salt it's usually smaller, and in an alloy it also counts how the atoms share the space.", "Our own script averages the atoms' charges, and gives any maximum of the density on a bond between two like atoms of a non-metal or metalloid to those atoms.", "Electrons between the atoms, as in an electride, count as an atom's unless the density has a maximum there.", "The values leave out spin–orbit coupling."], "caution": "The crystal's structure or ground state is in some doubt; see the notes after the results.", "values": {"mean_charges_e": {"Y": 1.64, "Rh": -1.56, "Ir": -1.8}, "mean_basin_volumes_Å3": {"Y": 14.2, "Rh": 25.2, "Ir": 26.8}}, "structure": {"cell": {"a": 3.408, "c": 10.31}, "sites": [["Y", "1a", 0, 0, 0], ["Y", "2g", 0, 0, 0.3344], ["Rh", "2h", 0.5, 0.5, 0.1651], ["Ir", "1d", 0.5, 0.5, 0.5]], "relaxed_in": "r²SCAN", "starting_structure": "a calculated one from the Alexandria database"}, "ground_state": {"method": "r²SCAN", "program": "our DFT code", "energy_above_hull_meV_per_atom": 11, "magnetic_order": "ferromagnetic", "kind_of_order_is_decided_in_this_method": false}, "notes_on_the_results": {"notes": ["The remaining notes are on the crystal's structure and ground state.", "The crystal lies 11 meV per atom above another structure of this formula, one from Alexandria in space group P-3m1.", "The magnetic order is undecided, since the lowest states are too close to rank with confidence. DFT often gives a metal weak moments that the real one lacks, so this one's may not be real."]}, "run_times": {"this_property": ["Our DFT code, r²SCAN single point with Bader charges (6 atoms, 800 k-points, spin-polarised): 77 s on 4 vCPUs (Intel Xeon)."]}}